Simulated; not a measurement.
{"formula": "Y3Sc4", "space_group": "C2/m", "property": "a calculation that gave no result", "of": {"calculation": "the spins' linear response", "settings": {"transition": "Curie", "functional": "r2SCAN"}}, "method": {"name": "the spins' linear response, for the crystal as relaxed in r²SCAN", "program": "dft"}, "notes": ["The remaining notes are on the crystal's structure and ground state.", "r²SCAN can give a metal moments that are too large, or that the real one lacks, and can choose the wrong order."], "caution": "The crystal's structure or ground state is in some doubt; see the notes after the results.", "structure": {"cell": {"a": 10.766, "b": 4.965, "c": 7.604, "beta": 98.13}, "sites": [["Y", "2a", 0, 0, 0], ["Y", "4i", 0.4237, 0, 0.2856], ["Sc", "4i", 0.1465, 0, 0.4408], ["Sc", "4i", 0.2861, 0, 0.8504]], "relaxed_in": "r²SCAN", "starting_structure": "a calculated one from the Alexandria database"}, "ground_state": {"method": "r²SCAN", "program": "dft", "energy_above_hull_meV_per_atom": 104, "magnetic_order": "ferrimagnetic", "kind_of_order_is_decided_in_this_method": false}, "notes_on_the_results": {"notes": ["The calculation in r²SCAN gave no ordering temperature. The response couldn't be completed, as happens where a moment dies on the finer mesh or the state is unstable, so there are no values.", "The remaining notes are on the crystal's structure and ground state.", "The magnetic order is undecided, since the lowest states are too close to rank with confidence."]}, "run_times": {"this_calculation": ["r²SCAN single point (7 atoms, 72 k-points, spin-polarised, light settings): 30 s on 4 vCPUs (Intel Xeon).", "r²SCAN single point with exchange couplings, stopped by an error (7 atoms, 480 k-points, spin-polarised): 2.6 min on 16 vCPUs (Intel Xeon).", "Together these used 44 vCPU-minutes."]}}